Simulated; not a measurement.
{"formula": "RhRuO4", "space_group": "I4_1md", "property": "band gap", "method": {"name": "HSE06, without phonons or spin–orbit coupling", "program": "dft", "known_error": "In our one test on a magnet of a 4d or 5d metal HSE06's gap was about 2 eV wider than the measured one, and in 44 magnetic insulators of 3d metals it missed by 0.7 eV on average."}, "notes": ["An atomic sphere holds only a third to three quarters of a 4d or 5d ion's spin.", "Coordinates of k are in the reciprocal axes of the conventional cell.", "The remaining notes are on the crystal's structure and ground state.", "Without a U, r²SCAN can turn an insulating oxide or halide with moments into a metal.", "r²SCAN can give a metal moments that are too large, or that the real one lacks, and can choose the wrong order."], "caution": "Some of these results are doubtful; see the notes after them.", "values": {"band_gap_eV": 0.38, "gap_type": "indirect", "valence_top_at": "zone-boundary point k = (1, 0, 0)", "conduction_bottom_at": "Γ", "least_direct_gap_eV": 0.7, "least_direct_gap_at": "zone-boundary point k = (1, 0, 0)", "sizes_of_the_largest_moments_within_atomic_spheres_μB": {"Ru": 1, "Rh": 0.42}}, "structure": {"cell": {"a": 6.355, "c": 6.189}, "sites": [["Rh", "4a", 0, 0, 0], ["Ru", "4a", 0, 0, 0.4993], ["O", "8b", 0, 0.192, 0.2526], ["O", "8b", 0, 0.195, 0.7466]], "relaxed_in": "r²SCAN", "starting_structure": "a calculated one from the Alexandria database"}, "ground_state": {"method": "r²SCAN", "program": "dft", "energy_above_hull_meV_per_atom": 7, "band_gap_eV": 0.0, "magnetic_order": "antiferromagnetic"}, "notes_on_the_results": {"notes": ["HSE06's run for the gap ends with other moments than the ground state's: the moment on one Rh goes from 0.07 to 0.42 μB.", "HSE06 can hold up moments and open a false gap in a compound of a 4d or 5d metal that is really a metal, as many ruthenates and molybdates are.", "The remaining notes are on the crystal's structure and ground state.", "The crystal lies 7 meV per atom above another structure of this formula, one from OQMD in space group Cmmm.", "The ground state leaves out spin–orbit coupling, which is strong on Ru, and can change or remove the moments, and with them the order and any gap."]}, "run_times": {"this_property": ["HSE06 single point with band energies, 3 runs (12 atoms, 5×5×5 k-mesh, spin-polarised): from 68 s (bands at 3 k-points) to 72 s (bands at 8 k-points) on 16 vCPUs (AMD EPYC), summing to 3.5 min.", "PBEsol+U single point, 6 runs (12 atoms, 3×3×3 k-mesh, spin-polarised): 7 to 12 s each on 4 vCPUs (AMD EPYC), summing to 54 s.", "PBEsol+U search for the lowest filling of the orbitals (12 atoms, 3×3×3 k-mesh, spin-polarised, light settings): 31 s on 4 vCPUs (AMD EPYC).", "Together these used 61 vCPU-minutes."]}}